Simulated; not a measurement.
{"material": "amorphous SiO₂/largely crystalline HfO₂ with an oxide layer of 50% Mo and 50% Zr", "family": "dipole layers between amorphous silica and largely crystalline hafnia", "design": {"dopant": "Zr", "codopant": "Mo", "share": 50}, "added_cations_1e14_per_cm2": {"Mo": 3.63, "Zr": 3.63}, "method": "Learned potentials made this structure. NEP89 quenched the two films, and PET-MAD relaxed them, and then, with every mass set to 25 u, melted the middle of the stack at 5000 K, held it at 3200 K for 4.5 ps, cooled it to 1400 K in 9 ps and then to 100 K, and relaxed it. r²SCAN at 500 eV (PAW, Γ point, dipole correction) then relaxed it for up to 12 steps, towards 0.12 eV/Å. Atoms tagged 0 stayed where the potentials put them, and those tagged 2 moved as one body. The undoped stacks' and crystalline oxides' values were calculated beforehand in the DFT code, with the same PAW files. A threshold shift is the vacuum step of a blank, which is the same stack with a layer of HfO₂, less this stack's.", "check_against_measurements": "This method missed its check: for six elements, differences between mean shifts were 0.32 V off, where 0.25 was allowed and predicting no change gives 0.44. That supports a large change's direction, and not its size. The other quantities are unchecked. No measured shift was compared for Mo. No measured shift was compared for Zr.", "limits": "There is no silicon channel, gate metal or fixed charge, and the layer was put at the interface by hand. The potentials have no explicit long-range electrostatics. PET-MAD's energies favour large dipoles more than r²SCAN's do, so it probably exaggerates differences between layers. The slab's free faces can set its gap. The melt's height is fixed by an assumed volume for each oxide, which the added thickness mostly repeats.", "note": "This is one small glass. Its step scatters from glass to glass by 0.6 to 1.2 V, depending on the layer, so only the mean of many is a prediction. A state's shares are as the DFT code divides it among the atoms, and another division would give other shares.", "zero_of_the_shifts": "The blank only adds HfO₂ to HfO₂, which should shift nothing, yet its vacuum step lies 0.26 ± 0.05 V from that of the stack with no layer, for an unknown cause. So the zero of these shifts is unsure by about that much, and those from the blank were mostly more negative than the measured ones. This layer's mean shift is negative from the blank and positive from the stack with no layer, so the calculation doesn't show which way it moves a threshold.", "threshold_shift_of_all_cells_V": {"mean": -0.153, "standard_error": 0.071, "cells": 123, "mean_from_the_stack_with_no_layer": 0.115}, "r2SCAN": {"vacuum_step_hafnia_less_silica_eV": -2.301, "slab_gap_eV": 2.262, "highest_filled_state_shares": {"O": 0.96, "Si": 0.03, "Hf": 0.0, "Zr": 0.01, "Mo": 0.0}, "lowest_empty_state_shares": {"O": 0.35, "Si": 0.0, "Hf": 0.04, "Zr": 0.0, "Mo": 0.6}, "threshold_shift_V": 1.567, "largest_force_left_eV_per_angstrom": 0.094, "dopants": {"Mo": {"effective_coordination_number": 4.31, "oxygen_bond_angstrom": 1.812, "share_of_its_oxygens_on_Si": 0.16, "share_of_its_oxygens_on_Hf": 0.47}, "Zr": {"effective_coordination_number": 4.79, "oxygen_bond_angstrom": 2.066, "share_of_its_oxygens_on_Si": 0.5, "share_of_its_oxygens_on_Hf": 0.22}}, "Si_O_Si_bridges": 42, "oxygens_on_one_Si": 12, "O_O_bonds": 0}, "structure_from_the_learned_potentials": {"cell_angstrom": [10.5, 10.5, 30.0], "elements": "O O Si O O O O O O O Si O O O Si Si O O Si Si O O Si Si O O Si O Si Si O Si Si Si Si Si O Si Si O Si O Si O O O O O Si O O O O O O Si O O O O O O O Si O O Si O O O O O O Hf Hf Hf O O O Hf O O O O O Hf O O O Hf Hf Hf O O O Hf O O O O O Hf O O O O O O O Hf O O O O Hf O Hf O O Hf Hf O O O Hf O O O O O Hf O Hf Hf Hf Hf O Hf O O O Hf O Hf Zr O Zr Mo O O O O O O Mo Zr O O O O Zr O O O O O O O O Mo O Mo", "tags": "1010001011010010111101101000001110001111111110101111000010000010000101112211222121112211111212222121121221212212111112122111222222211112111222211111111111111111111111111111", "positions_angstrom": [[8.63, 8.994, 10.045], [10.096, 2.97, 6.13], [1.521, 9.785, 11.439], [10.276, 7.886, 8.253], [8.275, 9.634, 7.61], [0.673, 5.413, 7.372], [8.491, 5.384, 10.132], [6.567, 9.819, 5.465], [1.239, 6.354, 9.793], [3.756, 2.195, 11.253], [7.968, 6.648, 6.479], [5.121, 5.438, 13.373], [10.433, 0.871, 7.675], [6.603, 4.826, 8.471], [4.89, 7.075, 13.458], [10.237, 1.318, 6.12], [6.463, 3.023, 12.652], [8.689, 3.065, 11.232], [7.72, 2.083, 12.088], [1.678, 5.08, 10.674], [8.426, 7.992, 5.623], [2.969, 10.375, 11.86], [6.244, 4.624, 12.483], [3.906, 7.888, 8.029], [2.161, 5.567, 12.132], [9.047, 0.356, 5.496], [1.273, 0.52, 8.506], [5.052, 3.951, 6.65], [8.095, 9.594, 5.997], [8.754, 8.41, 8.562], [5.937, 4.761, 10.916], [5.283, 8.129, 10.542], [3.195, 2.649, 9.807], [2.573, 0.771, 5.966], [4.541, 2.48, 7.1], [5.128, 10.182, 6.13], [3.511, 7.495, 14.285], [8.729, 5.338, 13.967], [7.537, 9.808, 10.95], [6.053, 9.523, 10.371], [6.894, 5.551, 9.879], [4.721, 7.705, 11.983], [3.934, 1.073, 12.421], [2.814, 4.216, 9.922], [8.835, 3.81, 14.481], [2.347, 10.496, 7.401], [7.689, 9.236, 12.442], [4.578, 6.407, 7.88], [9.4, 4.03, 10.146], [0.35, 4.182, 10.82], [6.381, 7.062, 10.049], [5.422, 0.465, 12.599], [7.896, 7.128, 8.048], [5.435, 1.147, 6.812], [3.135, 2.264, 6.304], [9.962, 4.317, 7.092], [7.626, 0.92, 10.942], [4.354, 2.448, 8.707], [2.32, 7.533, 7.79], [6.473, 6.124, 6.122], [8.878, 5.3, 6.369], [1.109, 0.936, 5.285], [4.006, 8.302, 9.572], [0.96, 6.769, 8.266], [9.624, 3.639, 8.539], [4.681, 8.892, 7.015], [5.628, 5.337, 7.273], [1.884, 1.857, 9.235], [3.78, 10.468, 5.206], [1.389, 8.295, 12.046], [3.493, 3.315, 16.364], [1.127, 10.032, 9.851], [5.712, 5.729, 22.783], [6.967, 2.227, 24.364], [8.71, 3.79, 19.128], [5.99, 2.214, 20.665], [8.435, 5.731, 22.97], [5.713, 2.228, 22.782], [5.675, 0.478, 24.739], [8.713, 7.639, 19.358], [5.673, 7.484, 24.739], [3.661, 0.287, 17.151], [4.734, 2.292, 19.103], [8.659, 0.635, 17.647], [0.42, 3.98, 24.731], [9.551, 7.48, 23.258], [0.616, 3.198, 16.208], [9.841, 7.489, 21.143], [9.608, 5.73, 19.19], [3.384, 0.494, 19.273], [3.691, 8.856, 15.958], [6.969, 9.226, 24.364], [9.811, 0.449, 21.023], [3.187, 2.23, 22.979], [5.715, 9.225, 22.781], [9.549, 3.98, 23.256], [0.421, 0.479, 24.732], [7.049, 7.303, 20.472], [8.437, 9.229, 22.971], [7.973, 7.262, 17.523], [1.88, 0.504, 20.938], [4.299, 7.482, 23.269], [5.024, 10.103, 15.083], [8.116, 7.478, 24.788], [2.861, 3.98, 24.791], [4.57, 7.53, 21.146], [5.673, 3.982, 24.74], [1.865, 4.104, 20.728], [8.114, 3.98, 24.783], [1.712, 9.228, 24.364], [1.786, 7.219, 20.39], [0.419, 7.48, 24.732], [7.508, 9.397, 19.213], [2.102, 9.912, 15.009], [5.727, 5.751, 20.702], [4.579, 3.933, 21.142], [0.803, 2.211, 20.652], [0.463, 5.724, 22.775], [9.812, 3.935, 21.121], [1.713, 5.727, 24.363], [6.968, 5.73, 24.364], [7.118, 0.459, 20.965], [9.951, 9.244, 19.155], [7.016, 4.27, 20.232], [9.55, 0.48, 23.259], [3.185, 9.232, 22.979], [2.86, 0.48, 24.794], [3.185, 5.731, 22.977], [0.46, 2.228, 22.777], [8.116, 0.478, 24.786], [4.301, 0.48, 23.27], [2.21, 2.179, 19.085], [0.809, 9.26, 20.634], [3.386, 7.646, 19.175], [5.99, 9.234, 20.672], [4.301, 3.982, 23.267], [4.607, 0.515, 21.049], [3.367, 3.849, 19.375], [2.955, 7.63, 17.283], [0.462, 9.225, 22.777], [8.433, 2.229, 22.97], [1.714, 2.229, 24.363], [2.859, 7.48, 24.792], [0.508, 5.672, 20.7], [6.728, 10.206, 13.88], [7.52, 2.062, 19.324], [4.5, 1.507, 15.693], [8.563, 0.471, 19.361], [10.396, 8.536, 14.45], [6.156, 7.826, 14.149], [6.497, 1.772, 15.627], [3.587, 1.688, 13.9], [4.369, 5.717, 19.195], [0.51, 0.14, 12.517], [7.165, 7.665, 15.956], [8.468, 2.311, 15.695], [4.726, 9.22, 19.15], [8.38, 3.562, 17.222], [10.126, 5.971, 13.506], [9.977, 2.187, 19.185], [1.412, 6.803, 13.422], [8.101, 1.302, 13.487], [1.962, 4.873, 18.123], [8.032, 6.234, 15.166], [2.196, 9.355, 19.168], [7.636, 5.398, 12.781], [1.811, 5.55, 15.226], [10.044, 0.778, 15.258], [5.508, 7.803, 16.597], [1.939, 4.253, 16.413], [7.779, 9.263, 15.595], [0.486, 10.146, 14.306]]}, "structure_after_r2SCAN": {"cell_angstrom": [10.5, 10.5, 30.0], "elements": "O O Si O O O O O O O Si O O O Si Si O O Si Si O O Si Si O O Si O Si Si O Si Si Si Si Si O Si Si O Si O Si O O O O O Si O O O O O O Si O O O O O O O Si O O Si O O O O O O Hf Hf Hf O O O Hf O O O O O Hf O O O Hf Hf Hf O O O Hf O O O O O Hf O O O O O O O Hf O O O O Hf O Hf O O Hf Hf O O O Hf O O O O O Hf O Hf Hf Hf Hf O Hf O O O Hf O Hf Zr O Zr Mo O O O O O O Mo Zr O O O O Zr O O O O O O O O Mo O Mo", "tags": "1010001011010010111101101000001110001111111110101111000010000010000101112211222121112211111212222121121221212212111112122111222222211112111222211111111111111111111111111111", "positions_angstrom": [[8.588, 8.939, 10.072], [10.096, 2.97, 6.13], [1.47, 9.767, 11.396], [10.276, 7.886, 8.253], [8.275, 9.634, 7.61], [0.673, 5.413, 7.372], [8.474, 5.371, 10.158], [6.567, 9.819, 5.465], [1.21, 6.344, 9.793], [3.708, 2.223, 11.26], [7.968, 6.648, 6.479], [4.894, 5.22, 13.262], [10.433, 0.871, 7.675], [6.603, 4.826, 8.471], [4.678, 6.849, 13.374], [10.237, 1.318, 6.12], [6.413, 2.952, 12.556], [8.674, 3.036, 11.178], [7.699, 2.06, 12.007], [1.665, 5.056, 10.637], [8.426, 7.992, 5.623], [2.895, 10.386, 11.846], [6.108, 4.529, 12.4], [3.906, 7.888, 8.029], [2.162, 5.541, 12.093], [9.047, 0.356, 5.496], [1.273, 0.52, 8.506], [5.052, 3.951, 6.65], [8.095, 9.594, 5.997], [8.754, 8.41, 8.562], [5.863, 4.7, 10.833], [5.246, 8.073, 10.558], [3.184, 2.652, 9.789], [2.573, 0.771, 5.966], [4.541, 2.48, 7.1], [5.128, 10.182, 6.13], [3.333, 7.32, 14.203], [8.638, 5.352, 13.811], [7.524, 9.746, 11.013], [6.021, 9.467, 10.494], [6.879, 5.528, 9.882], [4.614, 7.582, 11.949], [3.864, 1.078, 12.401], [2.804, 4.221, 9.867], [8.735, 3.833, 14.356], [2.347, 10.496, 7.401], [7.661, 9.274, 12.551], [4.578, 6.407, 7.88], [9.397, 4.028, 10.13], [0.348, 4.148, 10.806], [6.371, 7.034, 10.076], [5.362, 0.49, 12.587], [7.896, 7.128, 8.048], [5.435, 1.147, 6.812], [3.135, 2.264, 6.304], [9.962, 4.317, 7.092], [7.626, 0.858, 10.922], [4.354, 2.448, 8.707], [2.32, 7.533, 7.79], [6.473, 6.124, 6.122], [8.878, 5.3, 6.369], [1.109, 0.936, 5.285], [4.003, 8.311, 9.566], [0.96, 6.769, 8.266], [9.624, 3.639, 8.539], [4.681, 8.892, 7.015], [5.628, 5.337, 7.273], [1.876, 1.847, 9.245], [3.78, 10.468, 5.206], [1.357, 8.274, 11.995], [3.197, 3.139, 16.48], [1.104, 10.007, 9.815], [5.365, 5.479, 22.543], [6.62, 1.977, 24.125], [8.384, 3.564, 18.928], [5.651, 1.988, 20.427], [8.088, 5.481, 22.73], [5.366, 1.978, 22.542], [5.328, 0.228, 24.499], [8.354, 7.359, 19.135], [5.326, 7.234, 24.499], [3.42, 0.084, 16.999], [4.441, 2.036, 18.845], [8.36, 0.393, 17.494], [0.073, 3.73, 24.491], [9.204, 7.23, 23.018], [0.277, 2.981, 16.027], [9.499, 7.235, 20.921], [9.292, 5.484, 18.979], [3.032, 0.242, 19.094], [3.53, 8.713, 15.865], [6.622, 8.976, 24.125], [9.446, 0.207, 20.768], [2.84, 1.98, 22.739], [5.368, 8.975, 22.541], [9.203, 3.73, 23.017], [0.074, 0.229, 24.492], [6.702, 7.048, 20.292], [8.09, 8.979, 22.731], [7.491, 6.857, 17.416], [1.509, 0.255, 20.703], [3.952, 7.232, 23.029], [4.864, 10.003, 14.972], [7.77, 7.228, 24.548], [2.515, 3.73, 24.551], [4.213, 7.274, 20.908], [5.327, 3.732, 24.5], [1.551, 3.875, 20.458], [7.767, 3.73, 24.543], [1.365, 8.978, 24.124], [1.445, 6.989, 20.174], [0.073, 7.229, 24.492], [7.161, 9.126, 18.986], [1.962, 9.813, 14.834], [5.37, 5.502, 20.462], [4.223, 3.678, 20.88], [0.483, 2.002, 20.412], [0.116, 5.474, 22.535], [9.486, 3.699, 20.903], [1.366, 5.477, 24.123], [6.622, 5.48, 24.124], [6.754, 0.199, 20.713], [9.597, 8.956, 18.928], [6.668, 4.031, 20.03], [9.203, 0.23, 23.019], [2.838, 8.982, 22.739], [2.514, 0.23, 24.554], [2.839, 5.481, 22.737], [0.113, 1.978, 22.537], [7.769, 0.228, 24.546], [3.954, 0.23, 23.03], [1.898, 1.935, 18.87], [0.456, 8.991, 20.39], [3.032, 7.396, 18.933], [5.643, 8.957, 20.436], [3.954, 3.732, 23.028], [4.252, 0.276, 20.831], [3.058, 3.597, 19.067], [2.622, 7.44, 17.043], [0.115, 8.975, 22.537], [8.086, 1.979, 22.73], [1.367, 1.979, 24.123], [2.512, 7.23, 24.552], [0.194, 5.424, 20.46], [6.642, 10.32, 13.925], [7.226, 1.838, 19.147], [4.375, 1.365, 15.661], [8.202, 0.2, 19.176], [10.289, 8.348, 14.334], [5.986, 7.462, 14.115], [6.406, 1.563, 15.423], [3.494, 1.668, 13.895], [4.027, 5.474, 18.935], [0.383, 0.072, 12.429], [6.932, 7.517, 15.807], [8.457, 2.27, 15.476], [4.374, 8.961, 18.931], [8.061, 3.405, 17.027], [10.019, 5.884, 13.2], [9.683, 2.006, 18.949], [1.283, 6.749, 13.322], [8.096, 1.341, 13.432], [1.52, 4.712, 17.949], [8.164, 6.346, 15.018], [1.85, 9.109, 18.94], [7.432, 5.391, 12.744], [1.581, 5.307, 15.072], [9.881, 0.573, 15.191], [5.25, 7.725, 16.473], [1.613, 4.043, 16.278], [7.555, 9.128, 15.573], [0.328, 9.983, 14.189]]}, "run_times": ["melt and quench of 2 cells with the learned potential PET-MAD, 64 runs (172 atoms): 2,144 to 6,633 s each on 4 vCPUs (AMD EPYC, Intel Xeon).", "r²SCAN relaxation, 127 runs (172 atoms): 118 to 975 s each on 16 vCPUs (AMD EPYC, Intel Xeon).", "HSE06 single point, 4 runs (172 atoms): 532 to 841 s each on 16 vCPUs (AMD EPYC)."]}